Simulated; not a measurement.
{"formula": "FeRh4Ga3", "space_group": "P4/mmm", "property": "plasma frequency and Fermi velocity", "method": {"name": "r²SCAN", "program": "The DFT code and BoltzTraP2 26.3.1", "known_error": "In our tests on 28 metals, its plasma frequencies missed the measured ones by 13% in the median and were mostly too high, most of all in the magnets Fe and FeSn, at 1.7 and 2.6 times the measured."}, "notes": ["BoltzTraP2 interpolated the bands from 243 irreducible k-points. The sums over the Fermi surface are at 300 K, without spin–orbit coupling. The plasma frequency is Drude's, unscreened. All electrons are taken to have one mean free path λ, which isn't calculated. Correlations that make electrons heavier are left out.", "These are the figures of the magnetic order that is given, and can change much with that order.", "The remaining notes are on the crystal's structure and ground state.", "r²SCAN can give a metal moments that are too large, or that the real one lacks, and can choose the wrong order."], "structure": {"cell": {"a": 4.24, "c": 5.987}, "sites": [["Fe", "1a", 0, 0, 0], ["Rh", "4i", 0, 0.5, 0.2509], ["Ga", "1b", 0, 0, 0.5], ["Ga", "1c", 0.5, 0.5, 0], ["Ga", "1d", 0.5, 0.5, 0.5]], "relaxed_in": "r²SCAN", "starting_structure": "a calculated one from the Alexandria database"}, "values": {"plasma_frequency_eV": 2.37, "rms_fermi_velocity_1e5_m_per_s": 3.22, "resistivity_times_mean_free_path_1e-16_ohm_m2": 32.5, "lowest_plasma_frequency_eV": 1.95, "highest_plasma_frequency_eV": 2.56, "resistivity_times_mean_free_path_along_best_axis_1e-16_ohm_m2": 28.3, "resistivity_times_mean_free_path_along_worst_axis_1e-16_ohm_m2": 46.2}, "ground_state": {"method": "r²SCAN", "program": "dft", "energy_above_hull_meV_per_atom": 0, "magnetic_order": "antiferromagnetic"}, "notes_on_the_results": {"notes": ["The plasma frequency is 2.56 eV in the ab plane and 1.95 along c, with a root mean square of 2.37. On their own k-mesh, these sums have 0.28 states per eV and atom at the Fermi level.", "The resistivity times λ is 28.3 × 10⁻¹⁶ Ω m² in the ab plane and 46.2 along c, with a harmonic mean of 32.5."]}, "run_times": {"this_property": ["r²SCAN single point with band energies, 5 runs (16 atoms, 384 k-points, spin-polarised): from 18 s (bands at 45 k-points) to 66 s (bands at 320 k-points) on 16 vCPUs (AMD EPYC), summing to 3.4 min.", "BoltzTraP2, band interpolation and Boltzmann transport, 3 runs (16 atoms, 26 bands): from 5 s (45 irreducible k-points) to 9 s (243 irreducible k-points) on 4 vCPUs (AMD EPYC), summing to 20 s.", "Together these used 56 vCPU-minutes."]}}